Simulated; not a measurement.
{"formula": "CsTl2SrCl5", "space_group": "Immm", "property": "relaxed structure and formation energy", "method": {"name": "r²SCAN+rVV10", "program": "our DFT code"}, "notes": ["A learned potential took the relaxation's first steps, and DFT finished it. No distortion of lower symmetry was looked for, except any that an order of spins or orbitals brings, so the crystal may be unstable against one.", "The values with spin–orbit coupling rest on a further run, with no atom moved. All the others leave it out. In our tests on six compounds, our DFT code and VASP differed by 0.01 eV per atom on average in the coupling's effect on the formation energy.", "The hull is built from a list of measured and predicted phases of these elements, in the same method. Most of those were relaxed by a learned potential and then loosely by DFT, which in a few left the potential's cell as it was.", "Without spin–orbit coupling, which lowers free atoms of Tl, Pb, Bi and Po, the cohesive energy is too high.", "A label such as Cl1 counts that element's sites, in the structure's order.", "Our list of phases has no other structure of this formula, so none was compared.", "Without spin–orbit coupling, the gap in r²SCAN+rVV10 of a halide of Tl or Pb is typically about 10% too narrow.", "With spin–orbit coupling a gap in r²SCAN+rVV10 is usually too narrow, so it needn't be nearer the real one than the gap without."], "structure": {"cell": {"a": 5.452, "b": 7.606, "c": 15.412}, "sites": [["Cs", "2a", 0, 0, 0], ["Tl", "4j", 0.5, 0, 0.2887], ["Sr", "2c", 0.5, 0.5, 0], ["Cl", "2d", 0.5, 0, 0.5], ["Cl", "8l", 0, 0.2549, 0.365]], "relaxed_in": "r²SCAN+rVV10", "before_relaxation": {"source": "a calculated one from the Alexandria database", "space_group": "Immm", "cell": {"a": 5.57, "b": 7.878, "c": 15.582}, "sites": [["Cs", "2a", 0, 0, 0], ["Tl", "4j", 0.5, 0, 0.2849], ["Sr", "2c", 0.5, 0.5, 0], ["Cl", "2d", 0.5, 0, 0.5], ["Cl", "8l", 0, 0.2523, 0.3661]]}}, "values": {"formation_energy_eV_per_atom": -1.961, "energy_above_hull_meV_per_atom": 86, "cohesive_energy_eV_per_atom": 3.51, "band_gap_eV": 4.48, "gap_is_direct": true, "least_direct_gap_eV": 4.48, "density_g_per_cm3": 4.19, "volume_Å3_per_atom": 35.5, "magnetic_order": "none", "formation_energy_with_spin_orbit_eV_per_atom": -1.92, "band_gap_with_spin_orbit_eV": 4.08, "least_direct_gap_with_spin_orbit_eV": 4.08, "dimensions_of_bonding": 3, "is_polar": false, "nearest_neighbours_Å": {"Sr–Cl": 2.73, "Tl–Cl": 3.02, "Cs–Cl": 3.8}, "neighbours": {"Cs": "10 Cl (2 at 3.80 and 8 at 3.90 Å)", "Tl": "7 Cl (2 at 3.02, 1 at 3.26 and 4 at 3.55 Å)", "Sr": "6 Cl (2 at 2.73 and 4 at 2.84 Å) [SrCl₆ octahedron, angles 86 to 94°]", "Cl1": "2 Sr at 2.73 Å (180° apart), 2 Tl at 3.26 Å and 2 Cs at 3.80 Å", "Cl2": "1 Sr at 2.84 Å, 3 Tl (1 at 3.02 and 2 at 3.55 Å) and 2 Cs at 3.90 Å"}, "lowest_mixture_of_other_formulas": [{"formula": "TlCl", "space_group": "Pm-3m", "share_of_atoms": 0.444, "formation_energy_eV_per_atom": -1.214, "structure_is_from": "the Materials Project"}, {"formula": "CsSr2Cl5", "space_group": "P2_1/c", "share_of_atoms": 0.444, "formation_energy_eV_per_atom": -2.806, "structure_is_by_analogy": true}, {"formula": "CsCl", "space_group": "Pm-3m", "share_of_atoms": 0.111, "formation_energy_eV_per_atom": -2.341, "structure_is_from": "the Materials Project"}], "energy_above_that_mixture_meV_per_atom": 86}, "notes_on_the_results": {"notes": ["Through its 7 Cl, Tl shares faces with 2 Sr, edges with 6 Tl, and corners with 1 Tl and 2 Sr. Through its 6 Cl, Sr shares faces with 4 Tl, and corners with 4 Tl and 2 Sr (Sr–Cl–Sr 180°). That count leaves out Cs.", "The formation energy is relative to bcc Cs, hcp Tl, fcc Sr (ferromagnetic in r²SCAN+rVV10, unlike the real metal; the moments lower that metal by about 8 meV per Sr atom) and Cl₂ molecules.", "No moments survive from a start with parallel spins.", "The band gap is direct, at the zone-boundary point k = (0, 0, 1). The conduction bands are as low at a point near k = (0.4, 0, 0), to within 0.01 eV. Here k is in the reciprocal axes of the conventional cell."], "on_the_method": {"known_error": "On compounds with a large volume per atom in our tests, it missed measured formation enthalpies by 0.06 eV per atom and volumes by 1.7% on average. Its competing phases and elements may have used any of our builds. Put on one zero, their energies agreed within 0.13 meV per atom in nine of ten, but about one magnetic run in fifty ended in another state."}}, "run_times": {"relaxation_and_ground_state": ["The learned potential PET-MAD, first guess at the structure, which DFT may not use (9 atoms): 17 s on 4 vCPUs (AMD EPYC).", "Our DFT code, r²SCAN+rVV10 single point, 2 runs (9 atoms): 9 s (24 k-points) and 17 s (36 k-points, spin-polarised) on 4 vCPUs (Intel Xeon).", "Our DFT code, r²SCAN+rVV10 relaxation (9 atoms, 36 k-points, 6 steps): 31 s on 4 vCPUs (Intel Xeon).", "Our DFT code, r²SCAN+rVV10 relaxation (9 atoms, 135 k-points, 2 steps): 10 s on 16 vCPUs (Intel Xeon).", "Our DFT code, r²SCAN+rVV10 single point with band energies (9 atoms, 36 k-points, bands at 49 k-points): 6 s on 16 vCPUs (AMD EPYC).", "Our DFT code, r²SCAN+rVV10 single point with band energies (9 atoms, 36 k-points, bands at 11 k-points): 11 s on 4 vCPUs (Intel Xeon).", "Our DFT code, r²SCAN+rVV10+SOC single point with band energies, 2 runs (9 atoms, 24 k-points): 13 s (bands at 9 k-points) and 19 s (with a search for the band edges over many further k-points) on 16 vCPUs (Intel Xeon).", "Together these used 18 vCPU-minutes."]}}